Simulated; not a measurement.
{"formula": "BaIn2Sn2", "space_group": "I4/mmm", "property": "optical response and colour of a metal", "method": {"name": "r²SCAN", "program": "dft", "known_error": "In our tests on 21 metals, its reflectance near 633 nm missed the measured one by 4 percentage points in the median, but by 19 to 28 in copper, TiN and AuAl₂, and in an earlier test by 38 in VN."}, "notes": ["The spectrum is that of independent particles, without local fields or spin–orbit coupling. The free electrons' damping isn't calculated, but taken as 0.1 eV. The transitions between bands are smeared by 0.1 eV, and their lifetimes, which would smooth peaks and dips, are left out.", "A reflectance is a flat surface's at normal incidence, and the colour is that of its mirror reflection in daylight. They and ε are means over polarisations. The film is free-standing and has that mean ε, and the sunlight is AM1.5G. The sphere is far smaller than the wavelength, and a value for a range is a mean over photon energy. The dip is the lowest clear local minimum from 390 to 750 nm, and its place is only rough.", "The lowest plasmon is taken as the first energy at which ε₁ rises through zero with an ε₂ under 2, or under 5 if that zero is sharp. The strongest peak of energy loss can lie far higher. Over 8 eV ε₁ often grazes zero, so the plasmon can be many eV wide, and another zero could have counted. Its energy hasn't been tested against measurement.", "The remaining notes are on the crystal's structure and ground state.", "Another structure of this formula, one from OQMD in space group I4/mmm too but with its atoms arranged differently, lies 61 meV per atom below the crystal.", "r²SCAN puts grey tin, the reference for Sn, about 0.1 eV per atom too far below white tin, the metal (against the real difference in Mehl et al., arXiv:2010.07168). So a metal's formation energy can be about 0.1 eV too high for each Sn atom, as our fit to measured intermetallics also finds, with a wide scatter. That changes its energy above the hull only where elemental Sn is a competing phase."], "structure": {"cell": {"a": 5.102, "c": 24.508}, "sites": [["Ba", "4e", 0, 0, 0.1221], ["In", "4c", 0, 0.5, 0], ["In", "4e", 0, 0, 0.313], ["Sn", "4d", 0, 0.5, 0.25], ["Sn", "4e", 0, 0, 0.4284]], "relaxed_in": "r²SCAN", "starting_structure": "a calculated one from the Alexandria database"}, "values": {"unscreened_plasma_energy_of_free_electrons_eV": 3.95, "least_unscreened_plasma_energy_over_polarisations_eV": 2.24, "polarisation_of_plasmon_and_onset": "across c", "lowest_plasmon_eV": 10.81, "interband_onset_eV": null, "reflectance_percent": {"450 nm": 61, "550 nm": 58, "633 nm": 58, "650 nm": 58}, "permittivity_at_633_nm": {"ε1": -1.1, "ε2": 24}, "dip_in_reflectance": {"wavelength_nm": 650, "reflectance_percent": 58}, "interband_ε2": {"0.5 eV": 75, "0.75 eV": 56, "1 eV": 38, "1.25 eV": 27, "1.5 eV": 23, "2 eV": 24, "3 eV": 15, "5 eV": 4.3}, "plasmonic_quality_−ε1/ε2_at_633_nm": 0.04, "colour_CIELAB": {"L*": 81, "a*": 1, "b*": -2, "C*": 3}, "sunlight_absorbed_by_an_opaque_piece_percent": 35, "daylight_through_a_10_nm_film_percent": 19, "width_of_hyperbolic_range_eV": 0.0, "absorption_of_a_small_sphere_in_water_um2_per_um3": {"400 to 700 nm": 13, "700 to 1350 nm": 4.6}, "mean_interband_ε2_from_800_to_2500_nm": 41}, "ground_state": {"method": "r²SCAN", "program": "dft", "energy_above_hull_meV_per_atom": 78, "magnetic_order": "none"}, "notes_on_the_results": {"notes": ["The free electrons' plasma energy is 3.95 eV (4.6 across c and 2.2 along c). The plasmon is given for light polarised across c, where the crystal conducts best. With the transitions between bands, the lowest plasmon lies at 10.81 eV, where that polarisation's ε₁ rises through zero and ε₂, with the free electrons' part, is 0.29.", "For light polarised across c, the ε₂ of the transitions between bands is already over 1 at 0.3 eV, the lowest energy that is looked at, so no onset is given. A clear window, in which it stays under 1 just above the plasmon, is looked for only where the plasmon lies under 5 eV.", "At 633 nm, by axis, ε is −4.5 + 17i across c and 5.9 + 38i along c. Depending on the polarisation, it reflects 57% across c and 61% along c, a contrast of 4 points.", "The absorption of a small sphere of it in water has no strong, clear peak between 0.5 and 5 eV, but rises to 114 μm² per μm³ by 5 eV. The sphere's plasmon needs ε₁ near −3.5 and a small ε₂.", "From 0.36 eV to 2.06 eV, ε₁ is negative for one polarisation and positive for another. But to count as hyperbolic it has to be larger in size than ε₂ in both, and no such range is 0.05 eV wide. Within that stretch it comes nearest at 0.82 eV, where ε is −43 + 68i across c and 23 + 38i along c."]}, "run_times": {"this_property": ["r²SCAN single point with independent-particle optics (10 atoms, 243 k-points, 162 bands, k·p interpolation between the k-points): 2.7 min on 4 vCPUs (Intel Xeon)."]}}